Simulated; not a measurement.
{"material": "amorphous SiO₂/largely crystalline HfO₂ with an oxide layer of 50% Bi and 50% Sc, at 3.6×10¹⁴ cations/cm²", "family": "thinner and thicker dipole layers between amorphous silica and largely crystalline hafnia", "design": {"dopant": "Sc", "codopant": "Bi", "share": 50, "cations": 4}, "added_cations_1e14_per_cm2": {"Bi": 1.81, "Sc": 1.81}, "method": "Learned potentials made this structure. NEP89 quenched the two films, and PET-MAD relaxed them, and then, with every mass set to 25 u, melted the middle of the stack at 5000 K, held it at 3200 K for 4.5 ps, cooled it to 1400 K in 9 ps and then to 100 K, and relaxed it. r²SCAN at 500 eV (PAW, Γ point, dipole correction) then relaxed it for up to 12 steps, towards 0.12 eV/Å. Atoms tagged 0 stayed where the potentials put them, and those tagged 2 moved as one body. The undoped stacks' and crystalline oxides' values were calculated beforehand in the DFT code, with the same PAW files. A threshold shift is the vacuum step of a blank, which is the same stack with a layer of HfO₂, less this stack's. The blank's layer has as many cations as this one. What HSE06 adds to the blank is taken from a blank with eight. No cell was tested for whether bonds still join the silica to the hafnia.", "check_against_measurements": "At this dose the method failed its check. With La, Al and Y, mean shifts from the blank were 0.165 V off, where predicting no shift gives 0.166, though the three came out in the measured order. From the stack with no layer, which wasn't the check's zero, they were 0.05 V off. The measured values were interpolated or scaled from other doses, and the other elements and quantities are unchecked at this one. No measured shift was compared for Bi. Measured with Sc alone, in other stacks: −0.05 V for a whole film of its oxide, with fixed charge taken out (Adachi et al., ECS Transactions 11(4), 157, 2007).", "limits": "There is no silicon channel, gate metal or fixed charge, and the layer was put at the interface by hand. The potentials have no explicit long-range electrostatics. PET-MAD's energies favour large dipoles more than r²SCAN's do, so it probably exaggerates differences between layers. The slab's free faces can set its gap. The melt's height is fixed by an assumed volume for each oxide, which the added thickness mostly repeats.", "note": "This is one small glass. Its step scatters from glass to glass by 0.6 to 1.2 V, depending on the layer, so only the mean of many is a prediction. A state's shares are as the DFT code divides it among the atoms, and another division would give other shares.", "zero_of_the_shifts": "The blank only adds HfO₂ to HfO₂, which should shift nothing, yet its vacuum step lies 0.21 ± 0.05 V from that of the stack with no layer, for an unknown cause. So the zero of these shifts is unsure by about that much, and those from the blank were mostly more negative than the measured ones.", "threshold_shift_of_all_cells_V": {"mean": -0.332, "standard_error": 0.062, "cells": 126, "mean_from_the_stack_with_no_layer": -0.119}, "r2SCAN": {"vacuum_step_hafnia_less_silica_eV": -1.661, "slab_gap_eV": 3.499, "highest_filled_state_shares": {"Si": 0.04, "O": 0.95, "Hf": 0.0, "Sc": 0.01, "Bi": 0.0}, "lowest_empty_state_shares": {"Si": 0.01, "O": 0.41, "Hf": 0.08, "Sc": 0.0, "Bi": 0.5}, "threshold_shift_V": -0.031, "largest_force_left_eV_per_angstrom": 0.1, "dopants": {"Bi": {"effective_coordination_number": 3.4, "oxygen_bond_angstrom": 2.178, "share_of_its_oxygens_on_Si": 0.29, "share_of_its_oxygens_on_Hf": 0.71}, "Sc": {"effective_coordination_number": 4.08, "oxygen_bond_angstrom": 2.039, "share_of_its_oxygens_on_Si": 0.67, "share_of_its_oxygens_on_Hf": 0.56}}, "Si_O_Si_bridges": 40, "oxygens_on_one_Si": 16, "O_O_bonds": 0}, "structure_from_the_learned_potentials": {"cell_angstrom": [10.5, 10.5, 28.0], "elements": "Si Si O O O Si O Si Si O O Si O O Si O O O O O O Si O O Si Si Si Si O O O Si O O O O Si O Si O O O O O Si O O O Si O O Si O Si O O Si O O O Si O Si O O O O O Si O Si O Hf O Hf O O O O O O O O O Hf Hf Hf Hf O O O O O O O Hf Hf Hf O O O O O Hf Hf O O O O Hf O Hf O O O Hf O Hf Hf O Hf O O Hf O O O O Hf Hf Hf O Hf O O O O O Hf O Hf O O O O O Sc O O Bi O Bi Sc O", "tags": "1101001110111000010010110100001001100010000000110111110001011111001110111111111111212121212221121122212222212222121221221212122121211121211112221111111111", "positions_angstrom": [[1.174, 5.158, 11.322], [5.659, 7.506, 9.577], [6.332, 1.3, 5.256], [4.366, 9.574, 13.63], [5.314, 8.679, 8.463], [4.929, 1.329, 6.11], [5.941, 2.871, 10.142], [7.602, 2.876, 10.175], [0.425, 10.467, 11.808], [9.841, 3.925, 6.983], [6.375, 3.813, 14.069], [7.498, 0.89, 15.843], [0.982, 3.553, 11.454], [1.359, 10.039, 5.502], [8.41, 9.022, 7.45], [3.289, 8.158, 5.683], [5.456, 6.79, 6.479], [10.267, 5.919, 11.413], [3.045, 9.826, 7.695], [9.927, 9.384, 7.021], [4.442, 6.494, 10.014], [8.284, 3.799, 7.444], [3.196, 2.61, 10.357], [10.22, 0.627, 13.088], [10.483, 0.13, 6.148], [1.289, 8.646, 13.978], [7.74, 1.018, 6.03], [6.879, 6.454, 7.174], [4.402, 2.863, 6.19], [0.426, 1.409, 7.018], [1.263, 1.006, 10.891], [3.821, 6.833, 6.462], [3.861, 0.31, 5.419], [3.831, 4.935, 14.442], [7.173, 1.39, 14.271], [8.003, 7.577, 6.845], [0.567, 2.962, 7.409], [3.082, 6.84, 7.94], [1.52, 2.502, 10.342], [7.867, 2.301, 7.017], [8.279, 9.181, 9.042], [9.19, 0.723, 5.276], [6.716, 6.516, 8.793], [3.444, 5.372, 5.835], [4.472, 10.071, 8.469], [1.948, 3.514, 6.835], [4.756, 1.914, 14.919], [4.379, 10.425, 10.048], [2.856, 9.693, 6.065], [10.394, 7.885, 14.215], [8.068, 3.599, 11.576], [3.344, 5.774, 9.103], [7.238, 10.384, 11.406], [5.852, 2.29, 13.826], [8.104, 3.951, 9.036], [0.556, 2.949, 9.027], [3.469, 4.04, 6.785], [1.391, 9.3, 12.486], [7.447, 10.14, 6.812], [1.396, 9.839, 15.166], [3.716, 5.402, 12.894], [5.152, 1.908, 12.363], [4.198, 7.967, 13.968], [2.117, 5.548, 12.588], [3.98, 4.497, 8.29], [5.157, 0.792, 7.643], [2.003, 5.457, 9.947], [8.311, 1.442, 9.796], [4.631, 2.915, 11.106], [7.414, 4.981, 6.749], [8.35, 10.334, 10.259], [9.793, 9.865, 10.853], [7.63, 6.88, 18.647], [9.037, 5.325, 18.563], [7.561, 3.729, 18.298], [0.424, 7.429, 16.909], [6.002, 8.167, 18.828], [9.858, 5.088, 15.964], [7.684, 7.586, 16.665], [6.373, 10.367, 16.408], [5.346, 7.501, 15.036], [2.082, 5.367, 18.622], [2.338, 9.587, 22.736], [5.978, 2.672, 19.047], [2.336, 2.902, 21.21], [5.602, 8.535, 16.842], [5.835, 8.151, 21.216], [9.295, 6.925, 15.55], [4.086, 6.748, 20.73], [4.416, 4.357, 11.856], [9.337, 9.583, 22.74], [7.586, 9.27, 20.923], [2.335, 1.526, 22.682], [9.368, 7.836, 19.144], [8.966, 0.224, 15.825], [4.088, 0.237, 22.307], [0.05, 1.057, 14.931], [8.206, 3.948, 14.994], [2.336, 6.777, 22.685], [0.586, 9.27, 20.92], [0.589, 6.749, 20.729], [9.936, 2.986, 14.443], [0.586, 4.02, 20.917], [5.836, 2.903, 21.21], [7.587, 0.236, 22.308], [2.334, 4.335, 22.737], [7.585, 6.75, 20.729], [8.394, 5.759, 13.972], [4.085, 1.499, 20.726], [7.587, 5.486, 22.309], [0.589, 1.498, 20.724], [9.336, 2.902, 21.21], [7.142, 4.806, 16.505], [5.838, 4.331, 22.739], [4.234, 4.098, 17.446], [4.086, 5.486, 22.311], [7.588, 1.498, 20.726], [3.44, 0.522, 15.242], [0.587, 5.486, 22.308], [9.337, 6.773, 22.683], [0.506, 1.764, 18.577], [4.087, 4.021, 20.922], [0.815, 10.416, 18.007], [9.336, 8.152, 21.214], [2.236, 2.678, 19.118], [4.09, 9.273, 20.919], [9.336, 1.522, 22.679], [2.193, 7.981, 19.012], [2.338, 8.153, 21.213], [4.081, 2.359, 18.427], [0.587, 0.237, 22.306], [6.236, 5.331, 18.897], [1.812, 8.902, 17.344], [9.272, 2.707, 19.037], [5.836, 9.58, 22.744], [2.601, 7.766, 14.373], [9.337, 4.333, 22.737], [3.693, 9.249, 16.535], [4.048, 5.745, 18.774], [7.68, 2.372, 16.59], [0.355, 6.354, 18.707], [5.838, 1.521, 22.677], [7.587, 4.021, 20.92], [5.834, 6.772, 22.685], [3.448, 1.158, 17.108], [2.003, 1.794, 14.649], [5.412, 9.873, 11.613], [4.376, 6.892, 12.756], [6.106, 8.123, 10.966], [8.233, 5.712, 11.757], [4.457, 6.704, 17.165], [1.225, 3.887, 15.351], [5.153, 5.248, 15.859], [0.528, 2.427, 16.71]]}, "structure_after_r2SCAN": {"cell_angstrom": [10.5, 10.5, 28.0], "elements": "Si Si O O O Si O Si Si O O Si O O Si O O O O O O Si O O Si Si Si Si O O O Si O O O O Si O Si O O O O O Si O O O Si O O Si O Si O O Si O O O Si O Si O O O O O Si O Si O Hf O Hf O O O O O O O O O Hf Hf Hf Hf O O O O O O O Hf Hf Hf O O O O O Hf Hf O O O O Hf O Hf O O O Hf O Hf Hf O Hf O O Hf O O O O Hf Hf Hf O Hf O O O O O Hf O Hf O O O O O Sc O O Bi O Bi Sc O", "tags": "1101001110111000010010110100001001100010000000110111110001011111001110111111111111212121212221121122212222212222121221221212122121211121211112221111111111", "positions_angstrom": [[1.14, 5.079, 11.246], [5.649, 7.507, 9.573], [6.332, 1.3, 5.256], [4.322, 9.51, 13.489], [5.314, 8.679, 8.463], [4.929, 1.329, 6.11], [5.938, 2.839, 10.038], [7.59, 2.84, 10.137], [0.482, 10.417, 11.674], [9.841, 3.925, 6.983], [6.317, 3.776, 13.924], [7.438, 0.842, 15.642], [1.054, 3.467, 11.438], [1.359, 10.039, 5.502], [8.41, 9.022, 7.45], [3.289, 8.158, 5.683], [5.456, 6.79, 6.479], [10.206, 5.778, 11.287], [3.045, 9.826, 7.695], [9.927, 9.384, 7.021], [4.442, 6.488, 9.994], [8.284, 3.799, 7.444], [3.206, 2.556, 10.195], [10.275, 0.581, 12.946], [10.483, 0.13, 6.148], [1.259, 8.586, 13.793], [7.74, 1.018, 6.03], [6.879, 6.454, 7.174], [4.402, 2.863, 6.19], [0.426, 1.409, 7.018], [1.337, 0.94, 10.772], [3.821, 6.833, 6.462], [3.861, 0.31, 5.419], [3.774, 4.848, 14.298], [7.1, 1.318, 14.071], [8.003, 7.577, 6.845], [0.567, 2.962, 7.409], [3.082, 6.84, 7.94], [1.55, 2.452, 10.277], [7.867, 2.301, 7.017], [8.279, 9.181, 9.042], [9.19, 0.723, 5.276], [6.716, 6.516, 8.793], [3.444, 5.372, 5.835], [4.472, 10.071, 8.469], [1.948, 3.514, 6.835], [4.707, 1.879, 14.773], [4.389, 10.437, 10.037], [2.856, 9.693, 6.065], [10.346, 7.846, 13.972], [8.008, 3.551, 11.552], [3.341, 5.77, 9.093], [7.294, 10.371, 11.401], [5.804, 2.256, 13.682], [8.104, 3.951, 9.036], [0.556, 2.949, 9.027], [3.469, 4.04, 6.785], [1.436, 9.231, 12.313], [7.447, 10.14, 6.812], [1.347, 9.784, 14.968], [3.654, 5.34, 12.767], [5.107, 1.863, 12.227], [4.143, 7.9, 13.816], [2.047, 5.519, 12.519], [3.98, 4.497, 8.29], [5.157, 0.792, 7.643], [1.99, 5.422, 9.899], [8.317, 1.426, 9.751], [4.609, 2.869, 10.969], [7.414, 4.981, 6.749], [8.375, 10.33, 10.233], [9.833, 9.842, 10.741], [7.538, 6.813, 18.399], [8.957, 5.276, 18.331], [7.472, 3.661, 18.084], [0.333, 7.402, 16.666], [5.919, 8.113, 18.611], [9.798, 5.078, 15.719], [7.604, 7.542, 16.434], [6.304, 10.323, 16.194], [5.311, 7.436, 14.848], [1.984, 5.344, 18.36], [2.231, 9.541, 22.483], [5.883, 2.611, 18.813], [2.229, 2.857, 20.958], [5.543, 8.488, 16.633], [5.728, 8.106, 20.963], [9.223, 6.917, 15.304], [3.979, 6.702, 20.477], [4.344, 4.303, 11.717], [9.23, 9.537, 22.488], [7.478, 9.224, 20.671], [2.228, 1.481, 22.43], [9.262, 7.791, 18.894], [8.908, 0.184, 15.628], [3.981, 0.191, 22.055], [0.021, 1.019, 14.793], [8.185, 3.929, 14.786], [2.229, 6.731, 22.433], [0.479, 9.224, 20.668], [0.482, 6.703, 20.476], [9.888, 2.933, 14.238], [0.479, 3.974, 20.665], [5.729, 2.858, 20.958], [7.48, 0.19, 22.056], [2.227, 4.289, 22.484], [7.478, 6.704, 20.477], [8.304, 5.746, 13.761], [3.978, 1.453, 20.474], [7.48, 5.441, 22.056], [0.482, 1.452, 20.472], [9.229, 2.856, 20.957], [7.105, 4.768, 16.309], [5.73, 4.285, 22.487], [4.146, 4.028, 17.243], [3.979, 5.441, 22.058], [7.48, 1.452, 20.473], [3.406, 0.467, 15.05], [0.48, 5.44, 22.055], [9.23, 6.728, 22.43], [0.408, 1.716, 18.339], [3.98, 3.975, 20.67], [0.722, 10.393, 17.706], [9.229, 8.107, 20.962], [2.137, 2.626, 18.877], [3.982, 9.227, 20.666], [9.229, 1.476, 22.426], [2.078, 7.964, 18.776], [2.23, 8.107, 20.96], [3.987, 2.283, 18.215], [0.48, 0.191, 22.054], [6.14, 5.265, 18.671], [1.729, 8.86, 17.094], [9.177, 2.651, 18.8], [5.729, 9.535, 22.492], [2.552, 7.702, 14.237], [9.23, 4.287, 22.485], [3.636, 9.179, 16.323], [3.958, 5.679, 18.542], [7.605, 2.328, 16.373], [0.252, 6.316, 18.451], [5.73, 1.475, 22.425], [7.48, 3.975, 20.668], [5.726, 6.726, 22.433], [3.372, 1.057, 16.927], [1.975, 1.76, 14.489], [5.445, 9.899, 11.589], [4.311, 6.821, 12.614], [6.104, 8.122, 10.961], [8.159, 5.678, 11.563], [4.401, 6.638, 16.954], [1.196, 3.862, 15.105], [5.125, 5.162, 15.683], [0.474, 2.443, 16.506]]}, "run_times": ["melt and quench of 2 cells with the learned potential PET-MAD, 64 runs (154 atoms): 2,175 to 4,203 s each on 4 vCPUs (AMD EPYC, Intel Xeon).", "r²SCAN relaxation, 128 runs (154 atoms): 75 to 1,168 s each on 16 vCPUs (AMD EPYC, Intel Xeon).", "HSE06 single point, 4 runs (154 atoms): 345 to 671 s each on 16 vCPUs (AMD EPYC, Intel Xeon)."]}